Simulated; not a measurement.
{"formula": "Cu2S", "space_group": "R-3m", "property": "band gap", "method": {"name": "HSE06, without phonons or spin–orbit coupling, but for the values that name the coupling", "program": "dft", "known_error": "In our tests on 80 compounds of Cu or Ag, HSE06 missed the measured gap by 0.35 eV on average, and was usually too narrow."}, "notes": ["Coordinates of k are in the reciprocal axes of the conventional cell."], "caution": "The crystal's structure or ground state is in some doubt; see the notes after the results.", "structure": {"cell": {"a": 7.014, "c": 8.463}, "sites": [["Cu", "3a", 0, 0, 0], ["Cu", "9d", 0.5, 0, 0.5], ["S", "6c", 0, 0, 0.2618]], "relaxed_in": "r²SCAN", "starting_structure": "a calculated one from the Alexandria database"}, "values": {"band_gap_eV": 1.93, "gap_type": "indirect", "valence_top_at": "zone-boundary point k = (0.5, 0, 0.5)", "conduction_bottom_at": "Γ", "least_direct_gap_eV": 2.02, "least_direct_gap_at": "Γ", "band_gap_with_spin_orbit_eV": 1.92}, "measured": ["Measured on Cu2S (phase not stated): band gap 1.21 eV.", "Measured on Cu2S (chalcocite, P21/c): band gap 1.2 eV (direct).", "Measured on Cu2S (γ): smallest direct gap 1.7 eV (film, 300 K, transmission and reflection).", "Measured on Cu2S (γ (chalcocite), P21/c): smallest direct gap 1.83 eV (film, 300 K, transmission and reflection)."], "ground_state": {"method": "r²SCAN", "program": "dft", "energy_above_hull_meV_per_atom": 76, "band_gap_eV": 1.01, "magnetic_order": "none"}, "notes_on_the_results": {"notes": ["The gap with spin–orbit coupling is HSE06's, less the 0.01 eV that the coupling takes from the gap in r²SCAN on this structure.", "The remaining notes are on the crystal's structure and ground state.", "The crystal's relaxation began in space group C2/m with 6 atoms in the primitive cell, and ended within 0.03 Å of the higher symmetry of space group R-3m.", "Another structure of this formula, one from the Materials Project in space group P2_1/c, lies 57 meV per atom below the crystal.", "Another structure of this formula, one from the Materials Project in space group P4_32_12, lies 52 meV per atom below the crystal."]}, "run_times": {"this_property": ["HSE06 single point with band energies (6 atoms, 128 k-points, bands at 2 k-points): 19 s on 16 vCPUs (AMD EPYC).", "r²SCAN+SOC single point with band energies (6 atoms, 80 k-points, with a search for the band edges over many further k-points): 8 s on 16 vCPUs (AMD EPYC).", "Together these used 7.2 vCPU-minutes.", "Of these, the runs added for a study of the band edges with spin–orbit coupling (methods run: r²SCAN+SOC) used 2.1 vCPU-minutes.", "A calculation may also rest on runs that weren't added for it."]}}